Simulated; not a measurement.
{"material": "amorphous Y₀.₈Zr₀.₂O₁.₆ on GaSb", "family": "amorphous insulators on silicon, germanium and other cubic channels", "design": {"channel": "GaSb", "host": "Y", "guest": "Zr", "share": 0.2, "nitrogen": 0}, "what": "one periodic stack of amorphous Y₀.₈Zr₀.₂O₁.₆ and GaSb(001), with two interfaces", "formula": "Ga48Y44Zr11O100Sb40", "method": "A stack is periodic, with two abrupt interfaces on GaSb(001), and has no native oxide, interlayer, hydrogen or fixed charge. Both of the channel's faces end in Ga. The insulator has just enough extra anions to take the electrons of the faces' cut bonds. The insulator was melted and quenched between the faces by the learned potential PET-MAD, with every mass set to 25 u, under restraints that keep the channel whole, its back bonds free of anions, the anions apart and the film unpolarised. Then r²SCAN relaxed it for up to about eight steps at one k-point, with the channel's inner planes held, and lined up the two sides by the potentials at their atoms. The insulator's edges are medians over 6 cells of the glass alone, which PET-MAD quenched and r²SCAN relaxed. They are from PBE0 with 1/ε∞ of exact exchange, in one snapshot of PET-MAD's zero-point and 300 K vibrations. The channel's edges are HSE06's at r²SCAN's lattice, with the valence edge raised as spin–orbit coupling raises r²SCAN's. The code is our DFT code, but for the channel's lattice and spin–orbit shift and the glass's ε∞, which are VASP's.", "check_against_measurements": {"summary": "This method failed its check, against internal photoemission from one group on 12 channels and photoemission from seven groups on silicon. Between channels, a change in the insulator's conduction edge over the channel's valence edge was 0.68 eV off (root mean square), where 0.5 was allowed and predicting no change gives 0.70. A change of insulator was 0.69 eV off for electrons, against 0.64, and 0.87 for holes, against 0.92. Without silica, both were about twice as far off as predicting no change. Against internal photoemission, the conduction edges of insulators other than silica lay 0.5 eV too low on silicon, on average, and 0.5 eV too high on germanium. Barriers for holes were 0.7 eV too high on average, and Al₂O₃'s and HfO₂'s on silicon 0.9 to 2.3 eV too high. Nine of the alloy channels weren't compared, SiGe among them. The channel's gap, which the barrier for electrons subtracts, is unchecked, as are the density, the permittivity and the bonds.", "properties": {}}, "caveats": ["The potential feels no long-range field, and it sets where the ions near the interface end up, and so the interface's dipole. Melting eight pairs again in r²SCAN moved their mean barriers by up to 0.7 eV, and the standard errors leave that out.", "A stack has a gap if r²SCAN gives it over 0.3 eV at its one k-point. The others are averaged in, and the mean is unsound if they are the majority.", "By our own rule, a cell is partly crystallised if its cations' strongest Bragg peak is over half a perfect crystal's. Glassy ones have 0.15 to 0.4 of it, and some lie between.", "The hybrid's gaps of these glasses can miss those of real films by about 2 eV either way. Silica's is 9.9 eV against a measured 8.9 (Afanas'ev and Stesmans, 2000)."], "this_stack": {"electron_barrier_ev": 1.56, "hole_barrier_ev": 3.529, "r2scan_gap_at_one_k_point_ev": 0.913}, "mean_of_all_stacks": {"electron_barrier_ev": 1.98, "hole_barrier_ev": 3.11, "percent_with_a_gap": 100.0}, "partly_crystallised": false, "strongest_bragg_peak_of_the_cations": 0.284, "mean_atom_of_the_channel_faces": {"bonds_to_insulator_anions": 2.062, "bonds_to_insulator_cations": 0.0, "bonds_along_the_face": 0.0, "share_with_under_four_bonds": 0.0}, "largest_force_left_ev_angstrom": 0.305, "quench_ps": 13.8, "structure_from_learned_potential": {"lattice_angstrom": [[12.272, 0.0, 0.0], [0.0, 12.272, 0.0], [0.0, 0.0, 32.714]], "sites_fractional": [["Ga", 0.0214, 0.0414, 0.4801], ["Ga", 0.203, 0.2523, 0.4712], ["Ga", 0.9946, 0.5538, 0.4789], ["Ga", 0.2333, 0.7173, 0.467], ["Ga", 0.5082, 0.0206, 0.4812], ["Ga", 0.7323, 0.2107, 0.4792], ["Ga", 0.5482, 0.547, 0.468], ["Ga", 0.7377, 0.7396, 0.4694], ["Sb", 0.1118, 0.3903, 0.4198], ["Sb", 0.3679, 0.1326, 0.4317], ["Sb", 0.126, 0.8839, 0.4309], ["Sb", 0.3831, 0.6226, 0.418], ["Sb", 0.6325, 0.3706, 0.4302], ["Sb", 0.874, 0.1193, 0.4251], ["Sb", 0.6112, 0.8775, 0.4269], ["Sb", 0.8738, 0.6329, 0.4199], ["Ga", 0.0016, 0.2521, 0.3759], ["Ga", 0.2549, 0.0025, 0.3793], ["Ga", 0.0044, 0.7575, 0.3766], ["Ga", 0.2509, 0.4941, 0.3741], ["Ga", 0.498, 0.2508, 0.3798], ["Ga", 0.7447, 0.9939, 0.3775], ["Ga", 0.5007, 0.7553, 0.3742], ["Ga", 0.7515, 0.4948, 0.3771], ["Sb", 0.125, 0.125, 0.3282], ["Sb", 0.375, 0.375, 0.3282], ["Sb", 0.125, 0.625, 0.3282], ["Sb", 0.375, 0.875, 0.3282], ["Sb", 0.625, 0.125, 0.3282], ["Sb", 0.875, 0.375, 0.3282], ["Sb", 0.625, 0.625, 0.3282], ["Sb", 0.875, 0.875, 0.3282], ["Ga", 0.0, 0.0, 0.2813], ["Ga", 0.25, 0.25, 0.2813], ["Ga", 0.0, 0.5, 0.2813], ["Ga", 0.25, 0.75, 0.2813], ["Ga", 0.5, 0.0, 0.2813], ["Ga", 0.75, 0.25, 0.2813], ["Ga", 0.5, 0.5, 0.2813], ["Ga", 0.75, 0.75, 0.2813], ["Sb", 0.125, 0.375, 0.2345], ["Sb", 0.375, 0.125, 0.2345], ["Sb", 0.125, 0.875, 0.2345], ["Sb", 0.375, 0.625, 0.2345], ["Sb", 0.625, 0.375, 0.2345], ["Sb", 0.875, 0.125, 0.2345], ["Sb", 0.625, 0.875, 0.2345], ["Sb", 0.875, 0.625, 0.2345], ["Ga", 0.0, 0.25, 0.1876], ["Ga", 0.25, 0.0, 0.1876], ["Ga", 0.0, 0.75, 0.1876], ["Ga", 0.25, 0.5, 0.1876], ["Ga", 0.5, 0.25, 0.1876], ["Ga", 0.75, 0.0, 0.1876], ["Ga", 0.5, 0.75, 0.1876], ["Ga", 0.75, 0.5, 0.1876], ["Sb", 0.125, 0.125, 0.1407], ["Sb", 0.375, 0.375, 0.1407], ["Sb", 0.125, 0.625, 0.1407], ["Sb", 0.375, 0.875, 0.1407], ["Sb", 0.625, 0.125, 0.1407], ["Sb", 0.875, 0.375, 0.1407], ["Sb", 0.625, 0.625, 0.1407], ["Sb", 0.875, 0.875, 0.1407], ["Ga", 0.9952, 0.0068, 0.0948], ["Ga", 0.2473, 0.2609, 0.091], ["Ga", 0.0028, 0.4937, 0.0929], ["Ga", 0.2602, 0.7447, 0.0948], ["Ga", 0.5056, 0.9988, 0.0903], ["Ga", 0.7572, 0.2429, 0.0914], ["Ga", 0.4983, 0.4976, 0.0908], ["Ga", 0.7507, 0.7495, 0.095], ["Sb", 0.1228, 0.3834, 0.0403], ["Sb", 0.3894, 0.1426, 0.0454], ["Sb", 0.1373, 0.8851, 0.0565], ["Sb", 0.3833, 0.6359, 0.0407], ["Sb", 0.6285, 0.3675, 0.0454], ["Sb", 0.8878, 0.1232, 0.0393], ["Sb", 0.6492, 0.8744, 0.042], ["Sb", 0.8702, 0.6208, 0.0499], ["Ga", 0.035, 0.2223, 0.9852], ["Ga", 0.2399, 0.0301, 0.01], ["Ga", 0.0132, 0.7513, 0.0171], ["Ga", 0.2089, 0.5608, 0.9968], ["Ga", 0.5195, 0.2469, 0.9887], ["Ga", 0.8221, 0.9491, 0.992], ["Ga", 0.5519, 0.7307, 0.9934], ["Ga", 0.727, 0.5169, 0.0007], ["O", 0.0827, 0.174, 0.5001], ["O", 0.9101, 0.6183, 0.5198], ["O", 0.7578, 0.9696, 0.9414], ["O", 0.6264, 0.6088, 0.9719], ["O", 0.6928, 0.9242, 0.7678], ["O", 0.95, 0.4556, 0.8793], ["Y", 0.6447, 0.7957, 0.7194], ["O", 0.0953, 0.3404, 0.5798], ["O", 0.8741, 0.0273, 0.6926], ["Zr", 0.9862, 0.3008, 0.5368], ["O", 0.2424, 0.1872, 0.8024], ["O", 0.9431, 0.7605, 0.8211], ["O", 0.8441, 0.9881, 0.8254], ["O", 0.3207, 0.7027, 0.5137], ["O", 0.6639, 0.1025, 0.8763], ["O", 0.1016, 0.6699, 0.9798], ["O", 0.872, 0.1451, 0.619], ["Y", 0.0875, 0.9838, 0.5867], ["O", 0.8244, 0.2047, 0.5293], ["Zr", 0.6395, 0.5424, 0.657], ["O", 0.9717, 0.9802, 0.5306], ["O", 0.6837, 0.9538, 0.5844], ["O", 0.0973, 0.6358, 0.8883], ["Zr", 0.9393, 0.186, 0.6721], ["O", 0.4954, 0.8191, 0.9509], ["O", 0.7985, 0.46, 0.9561], ["Y", 0.4762, 0.0718, 0.7147], ["O", 0.6625, 0.6227, 0.4949], ["O", 0.8885, 0.3961, 0.576], ["O", 0.5982, 0.9605, 0.6871], ["Y", 0.77, 0.5586, 0.557], ["Y", 0.7571, 0.2739, 0.5894], ["Y", 0.1314, 0.4612, 0.9083], ["Y", 0.6589, 0.3146, 0.7367], ["O", 0.4865, 0.8632, 0.6014], ["O", 0.1704, 0.8372, 0.5677], ["O", 0.9697, 0.3482, 0.6667], ["O", 0.0225, 0.5423, 0.7438], ["O", 0.3575, 0.9413, 0.6982], ["Y", 0.9689, 0.7086, 0.752], ["Y", 0.4468, 0.5104, 0.9248], ["Y", 0.0745, 0.2302, 0.8393], ["O", 0.5708, 0.6066, 0.8881], ["O", 0.4966, 0.2582, 0.713], ["Y", 0.5905, 0.9811, 0.9204], ["O", 0.7993, 0.5592, 0.831], ["O", 0.9492, 0.147, 0.9399], ["O", 0.4964, 0.4768, 0.6335], ["Zr", 0.3414, 0.8456, 0.9263], ["O", 0.6408, 0.1603, 0.6201], ["O", 0.9901, 0.4108, 0.4976], ["O", 0.411, 0.9411, 0.8859], ["O", 0.1606, 0.5519, 0.644], ["O", 0.9034, 0.2265, 0.8634], ["O", 0.3186, 0.703, 0.6253], ["Y", 0.7327, 0.5532, 0.9032], ["Y", 0.3467, 0.8245, 0.5568], ["O", 0.5773, 0.7166, 0.6566], ["O", 0.7948, 0.7379, 0.58], ["Y", 0.5056, 0.4509, 0.5661], ["O", 0.4557, 0.2712, 0.5801], ["O", 0.3267, 0.4401, 0.7782], ["O", 0.7927, 0.4205, 0.7642], ["O", 0.4483, 0.399, 0.8751], ["Zr", 0.9586, 0.6142, 0.8516], ["O", 0.1583, 0.9155, 0.6482], ["O", 0.0831, 0.1178, 0.6877], ["O", 0.4314, 0.9953, 0.7845], ["Y", 0.2588, 0.0641, 0.6608], ["Y", 0.139, 0.7368, 0.6279], ["O", 0.3511, 0.7035, 0.8894], ["Y", 0.9465, 0.7757, 0.5445], ["O", 0.9402, 0.8505, 0.9801], ["O", 0.6355, 0.5932, 0.7159], ["O", 0.5099, 0.3606, 0.9517], ["O", 0.1186, 0.6332, 0.8122], ["O", 0.2689, 0.5139, 0.9466], ["O", 0.2672, 0.9549, 0.9618], ["O", 0.7928, 0.7056, 0.7554], ["O", 0.3544, 0.7091, 0.806], ["Zr", 0.6399, 0.7787, 0.6038], ["O", 0.7212, 0.3687, 0.8838], ["Y", 0.2721, 0.2824, 0.5821], ["Y", 0.3558, 0.3262, 0.8289], ["Y", 0.321, 0.0505, 0.8402], ["O", 0.1894, 0.38, 0.8518], ["O", 0.7525, 0.8251, 0.6545], ["Y", 0.7377, 0.0113, 0.6476], ["O", 0.4556, 0.7587, 0.7288], ["O", 0.9996, 0.3656, 0.8006], ["O", 0.6238, 0.8778, 0.8552], ["Y", 0.0159, 0.7708, 0.9251], ["Zr", 0.16, 0.1449, 0.7498], ["O", 0.1363, 0.6071, 0.4872], ["O", 0.6418, 0.0931, 0.5015], ["O", 0.4518, 0.4977, 0.5065], ["Y", 0.5096, 0.2845, 0.6453], ["O", 0.8538, 0.226, 0.7233], ["Y", 0.5964, 0.0438, 0.8167], ["O", 0.3622, 0.526, 0.7015], ["O", 0.5756, 0.4555, 0.7733], ["O", 0.4408, 0.976, 0.5297], ["O", 0.8038, 0.8395, 0.5052], ["Zr", 0.7021, 0.5646, 0.7752], ["O", 0.5999, 0.684, 0.7968], ["O", 0.5523, 0.1429, 0.949], ["Y", 0.5149, 0.0567, 0.5877], ["O", 0.3144, 0.3475, 0.6492], ["O", 0.9621, 0.862, 0.6084], ["Zr", 0.3202, 0.5241, 0.6409], ["Y", 0.8841, 0.3245, 0.9238], ["Y", 0.8458, 0.0586, 0.8898], ["O", 0.9839, 0.9351, 0.8908], ["O", 0.1433, 0.3194, 0.7383], ["Y", 0.2776, 0.5094, 0.5151], ["Y", 0.7651, 0.8239, 0.8145], ["Y", 0.837, 0.3717, 0.83], ["O", 0.3175, 0.478, 0.5783], ["O", 0.0223, 0.113, 0.7887], ["Y", 0.0163, 0.465, 0.619], ["O", 0.2549, 0.3291, 0.5154], ["O", 0.1711, 0.9765, 0.7441], ["Y", 0.4246, 0.8069, 0.6635], ["Y", 0.0337, 0.9351, 0.699], ["O", 0.6119, 0.6217, 0.5861], ["O", 0.2103, 0.8778, 0.8199], ["O", 0.4317, 0.1056, 0.6449], ["O", 0.6725, 0.1574, 0.7729], ["O", 0.9991, 0.7537, 0.6843], ["Y", 0.7831, 0.9997, 0.5313], ["O", 0.2091, 0.1129, 0.5981], ["O", 0.3009, 0.1594, 0.717], ["Y", 0.4451, 0.5879, 0.7572], ["O", 0.0514, 0.34, 0.9458], ["O", 0.1655, 0.0952, 0.8716], ["O", 0.1821, 0.8358, 0.9019], ["Y", 0.0265, 0.9384, 0.8177], ["O", 0.8769, 0.6782, 0.8984], ["Y", 0.5678, 0.2637, 0.8947], ["Y", 0.9545, 0.3845, 0.7337], ["Y", 0.5073, 0.7362, 0.8515], ["Zr", 0.2221, 0.7291, 0.8483], ["Zr", 0.8818, 0.7294, 0.6376], ["Y", 0.1472, 0.4692, 0.7868], ["Y", 0.8307, 0.0599, 0.7603], ["Y", 0.32, 0.3432, 0.7169], ["O", 0.4551, 0.1731, 0.846], ["O", 0.6723, 0.407, 0.5628], ["O", 0.1445, 0.1214, 0.9818], ["O", 0.996, 0.6474, 0.6008], ["O", 0.9571, 0.8945, 0.7573], ["O", 0.7967, 0.579, 0.6388], ["Y", 0.1116, 0.0226, 0.9259], ["O", 0.6658, 0.3784, 0.6702], ["Y", 0.3254, 0.8681, 0.7609]]}, "structure_after_r2scan": {"lattice_angstrom": [[12.272, 0.0, 0.0], [0.0, 12.272, 0.0], [0.0, 0.0, 32.714]], "sites_fractional": [["Ga", 0.0081, 0.0352, 0.4794], ["Ga", 0.1885, 0.2491, 0.471], ["Ga", 0.9822, 0.5476, 0.4767], ["Ga", 0.2203, 0.7112, 0.4656], ["Ga", 0.4982, 0.0235, 0.4778], ["Ga", 0.723, 0.2061, 0.4774], ["Ga", 0.5317, 0.5412, 0.4671], ["Ga", 0.7233, 0.7336, 0.4682], ["Sb", 0.1041, 0.3893, 0.4188], ["Sb", 0.3598, 0.1371, 0.4306], ["Sb", 0.1221, 0.8837, 0.431], ["Sb", 0.3744, 0.6223, 0.4169], ["Sb", 0.627, 0.3695, 0.43], ["Sb", 0.8667, 0.1172, 0.4244], ["Sb", 0.6027, 0.8762, 0.4262], ["Sb", 0.8652, 0.6341, 0.4188], ["Ga", 0.9968, 0.248, 0.3753], ["Ga", 0.2534, 0.0014, 0.3789], ["Ga", 0.0018, 0.7566, 0.3767], ["Ga", 0.2471, 0.4899, 0.3735], ["Ga", 0.4955, 0.2506, 0.3791], ["Ga", 0.7409, 0.9901, 0.3772], ["Ga", 0.4967, 0.7525, 0.3735], ["Ga", 0.7483, 0.492, 0.3767], ["Sb", 0.125, 0.125, 0.3282], ["Sb", 0.375, 0.375, 0.3282], ["Sb", 0.125, 0.625, 0.3282], ["Sb", 0.375, 0.875, 0.3282], ["Sb", 0.625, 0.125, 0.3282], ["Sb", 0.875, 0.375, 0.3282], ["Sb", 0.625, 0.625, 0.3282], ["Sb", 0.875, 0.875, 0.3282], ["Ga", 0.0, 0.0, 0.2813], ["Ga", 0.25, 0.25, 0.2813], ["Ga", 0.0, 0.5, 0.2813], ["Ga", 0.25, 0.75, 0.2813], ["Ga", 0.5, 0.0, 0.2813], ["Ga", 0.75, 0.25, 0.2813], ["Ga", 0.5, 0.5, 0.2813], ["Ga", 0.75, 0.75, 0.2813], ["Sb", 0.125, 0.375, 0.2345], ["Sb", 0.375, 0.125, 0.2345], ["Sb", 0.125, 0.875, 0.2345], ["Sb", 0.375, 0.625, 0.2345], ["Sb", 0.625, 0.375, 0.2345], ["Sb", 0.875, 0.125, 0.2345], ["Sb", 0.625, 0.875, 0.2345], ["Sb", 0.875, 0.625, 0.2345], ["Ga", 0.0, 0.25, 0.1876], ["Ga", 0.25, 0.0, 0.1876], ["Ga", 0.0, 0.75, 0.1876], ["Ga", 0.25, 0.5, 0.1876], ["Ga", 0.5, 0.25, 0.1876], ["Ga", 0.75, 0.0, 0.1876], ["Ga", 0.5, 0.75, 0.1876], ["Ga", 0.75, 0.5, 0.1876], ["Sb", 0.125, 0.125, 0.1407], ["Sb", 0.375, 0.375, 0.1407], ["Sb", 0.125, 0.625, 0.1407], ["Sb", 0.375, 0.875, 0.1407], ["Sb", 0.625, 0.125, 0.1407], ["Sb", 0.875, 0.375, 0.1407], ["Sb", 0.625, 0.625, 0.1407], ["Sb", 0.875, 0.875, 0.1407], ["Ga", 0.9921, 0.0089, 0.0947], ["Ga", 0.2489, 0.2591, 0.0914], ["Ga", 0.9998, 0.4962, 0.0932], ["Ga", 0.26, 0.7455, 0.094], ["Ga", 0.5054, 0.9977, 0.0898], ["Ga", 0.7534, 0.2453, 0.091], ["Ga", 0.4954, 0.4971, 0.0903], ["Ga", 0.7491, 0.7499, 0.0942], ["Sb", 0.1228, 0.3846, 0.0416], ["Sb", 0.3801, 0.1341, 0.0438], ["Sb", 0.1313, 0.8838, 0.0564], ["Sb", 0.3756, 0.6306, 0.0381], ["Sb", 0.6205, 0.3639, 0.0443], ["Sb", 0.8801, 0.1223, 0.0379], ["Sb", 0.6426, 0.8696, 0.0401], ["Sb", 0.868, 0.6206, 0.0485], ["Ga", 0.0337, 0.2314, 0.9912], ["Ga", 0.2261, 0.0254, 0.0071], ["Ga", 0.0082, 0.755, 0.0151], ["Ga", 0.1964, 0.5592, 0.9945], ["Ga", 0.5051, 0.24, 0.9882], ["Ga", 0.8108, 0.9472, 0.9893], ["Ga", 0.5414, 0.7244, 0.9914], ["Ga", 0.7239, 0.5131, 0.0012], ["O", 0.0692, 0.1692, 0.499], ["O", 0.893, 0.6083, 0.5175], ["O", 0.7361, 0.9592, 0.94], ["O", 0.6302, 0.6094, 0.9711], ["O", 0.666, 0.9014, 0.7648], ["O", 0.9278, 0.4408, 0.8785], ["Y", 0.6231, 0.7773, 0.7158], ["O", 0.0714, 0.3252, 0.5804], ["O", 0.8476, 0.0092, 0.6898], ["Zr", 0.9683, 0.2925, 0.5344], ["O", 0.2155, 0.1713, 0.8017], ["O", 0.9146, 0.746, 0.8199], ["O", 0.8132, 0.9731, 0.8215], ["O", 0.3088, 0.6984, 0.5122], ["O", 0.6363, 0.088, 0.8742], ["O", 0.0912, 0.6689, 0.9775], ["O", 0.8485, 0.1281, 0.6173], ["Y", 0.0697, 0.9716, 0.5858], ["O", 0.8119, 0.2002, 0.5282], ["Zr", 0.6189, 0.5299, 0.6552], ["O", 0.9566, 0.9735, 0.5292], ["O", 0.6636, 0.9389, 0.5812], ["O", 0.0747, 0.6221, 0.8856], ["Zr", 0.9109, 0.1677, 0.6712], ["O", 0.4748, 0.8107, 0.9493], ["O", 0.7854, 0.4448, 0.9565], ["Y", 0.4596, 0.0599, 0.7152], ["O", 0.6472, 0.6165, 0.4936], ["O", 0.868, 0.3911, 0.5733], ["O", 0.5741, 0.9434, 0.6839], ["Y", 0.7525, 0.5445, 0.553], ["Y", 0.7419, 0.2656, 0.5888], ["Y", 0.1067, 0.4485, 0.907], ["Y", 0.6337, 0.2981, 0.7345], ["O", 0.4622, 0.8392, 0.5957], ["O", 0.1557, 0.8279, 0.5666], ["O", 0.936, 0.3305, 0.6654], ["O", 0.9939, 0.5233, 0.7415], ["O", 0.3389, 0.9306, 0.6977], ["Y", 0.9461, 0.6912, 0.751], ["Y", 0.4196, 0.4951, 0.9222], ["Y", 0.05, 0.214, 0.8382], ["O", 0.5474, 0.591, 0.8892], ["O", 0.4703, 0.2487, 0.7111], ["Y", 0.5667, 0.9698, 0.9206], ["O", 0.7766, 0.5453, 0.8297], ["O", 0.925, 0.1262, 0.9354], ["O", 0.4747, 0.4633, 0.6328], ["Zr", 0.316, 0.8341, 0.9248], ["O", 0.6201, 0.1527, 0.618], ["O", 0.9776, 0.4048, 0.4962], ["O", 0.3878, 0.9294, 0.8848], ["O", 0.1373, 0.5327, 0.6419], ["O", 0.8776, 0.2115, 0.8618], ["O", 0.2947, 0.6844, 0.6335], ["Y", 0.7108, 0.5395, 0.906], ["Y", 0.3311, 0.8343, 0.549], ["O", 0.5561, 0.7017, 0.6535], ["O", 0.7748, 0.7204, 0.5779], ["Y", 0.4876, 0.4424, 0.565], ["O", 0.4345, 0.2515, 0.5783], ["O", 0.2997, 0.4233, 0.777], ["O", 0.7656, 0.4001, 0.7649], ["O", 0.4214, 0.3813, 0.8738], ["Zr", 0.9326, 0.6007, 0.8506], ["O", 0.1377, 0.9028, 0.6471], ["O", 0.057, 0.1039, 0.6862], ["O", 0.4048, 0.9784, 0.7847], ["Y", 0.239, 0.0513, 0.6608], ["Y", 0.1198, 0.7241, 0.6264], ["O", 0.3282, 0.6899, 0.8879], ["Y", 0.9279, 0.7644, 0.5431], ["O", 0.9375, 0.8566, 0.9768], ["O", 0.6123, 0.5797, 0.7142], ["O", 0.4917, 0.3521, 0.9506], ["O", 0.0903, 0.6204, 0.8087], ["O", 0.2452, 0.5019, 0.9444], ["O", 0.2377, 0.9425, 0.9596], ["O", 0.7696, 0.6867, 0.7534], ["O", 0.3309, 0.6929, 0.8043], ["Zr", 0.6179, 0.7627, 0.6001], ["O", 0.6985, 0.354, 0.8848], ["Y", 0.2481, 0.2725, 0.5819], ["Y", 0.3281, 0.309, 0.8276], ["Y", 0.2916, 0.0342, 0.8403], ["O", 0.1636, 0.3663, 0.8504], ["O", 0.7305, 0.81, 0.6514], ["Y", 0.7114, 0.9952, 0.6438], ["O", 0.4343, 0.7438, 0.7264], ["O", 0.9743, 0.35, 0.7997], ["O", 0.5987, 0.8613, 0.8533], ["Y", 0.9975, 0.7607, 0.9223], ["Zr", 0.1345, 0.1284, 0.7487], ["O", 0.1215, 0.6061, 0.4877], ["O", 0.6313, 0.0914, 0.4995], ["O", 0.4347, 0.4901, 0.5055], ["Y", 0.4859, 0.2757, 0.6447], ["O", 0.8213, 0.2065, 0.7224], ["Y", 0.5649, 0.0246, 0.816], ["O", 0.3371, 0.507, 0.7013], ["O", 0.5502, 0.4409, 0.7705], ["O", 0.4262, 0.9805, 0.5257], ["O", 0.79, 0.832, 0.5044], ["Zr", 0.6781, 0.5478, 0.7736], ["O", 0.578, 0.6651, 0.7973], ["O", 0.534, 0.1338, 0.9481], ["Y", 0.4876, 0.0707, 0.5839], ["O", 0.2936, 0.3305, 0.6477], ["O", 0.9423, 0.8496, 0.6068], ["Zr", 0.2978, 0.5127, 0.6408], ["Y", 0.8627, 0.3037, 0.9242], ["Y", 0.8191, 0.0436, 0.8862], ["O", 0.9597, 0.9217, 0.8864], ["O", 0.1155, 0.3014, 0.7372], ["Y", 0.2608, 0.5044, 0.5149], ["Y", 0.7367, 0.8038, 0.8122], ["Y", 0.8139, 0.3597, 0.8308], ["O", 0.3002, 0.4689, 0.5777], ["O", 0.0021, 0.0959, 0.7884], ["Y", 0.9901, 0.4509, 0.6193], ["O", 0.2379, 0.3242, 0.5158], ["O", 0.1479, 0.9606, 0.7405], ["Y", 0.4068, 0.8001, 0.661], ["Y", 0.0098, 0.9195, 0.6969], ["O", 0.5947, 0.6017, 0.5851], ["O", 0.1847, 0.8626, 0.8171], ["O", 0.4122, 0.0942, 0.6442], ["O", 0.6255, 0.1276, 0.764], ["O", 0.9788, 0.7382, 0.6827], ["Y", 0.7664, 0.9912, 0.5302], ["O", 0.1958, 0.0979, 0.5965], ["O", 0.2785, 0.1444, 0.7173], ["Y", 0.4208, 0.5727, 0.7556], ["O", 0.0293, 0.3283, 0.9461], ["O", 0.1411, 0.0847, 0.8729], ["O", 0.161, 0.8206, 0.898], ["Y", 0.9979, 0.923, 0.8159], ["O", 0.8551, 0.6636, 0.8983], ["Y", 0.5434, 0.2498, 0.8935], ["Y", 0.9263, 0.3647, 0.7332], ["Y", 0.4841, 0.7193, 0.8514], ["Zr", 0.1988, 0.7151, 0.8459], ["Zr", 0.8615, 0.7151, 0.6355], ["Y", 0.1203, 0.4535, 0.7853], ["Y", 0.7946, 0.0347, 0.7562], ["Y", 0.2947, 0.3273, 0.7157], ["O", 0.4281, 0.1566, 0.8449], ["O", 0.6515, 0.3912, 0.5601], ["O", 0.1319, 0.1221, 0.9807], ["O", 0.9765, 0.6352, 0.5992], ["O", 0.9303, 0.8783, 0.7549], ["O", 0.7787, 0.5654, 0.6396], ["Y", 0.0751, 0.0189, 0.9275], ["O", 0.6438, 0.3655, 0.6694], ["Y", 0.3031, 0.8536, 0.7585]]}, "definitions": "The barrier for holes is the channel's valence edge less the insulator's, and that for electrons is the insulator's conduction edge less the channel's. By our own rule, the glass's valence edge passes over one filled level for every 20 anions, which in oxides usually puts it 0.2 to 0.7 eV under the highest, and with nitrogen can put it further. Its conduction edge passes over up to as many empty levels that are spread over fewer than ten atoms.", "run_times": ["r²SCAN and HSE06 on the channel's crystal in our DFT code (8 atoms): 64 s on 16 vCPUs (AMD EPYC).", "melt, quench and vibrations of the glass with PET-MAD, 6 runs (104 atoms): 812 to 2,100 s each on 4 vCPUs (AMD EPYC, Intel Xeon).", "r²SCAN relaxation of the glass in our DFT code, 6 runs (104 atoms): 89 to 534 s each on 16 vCPUs (AMD EPYC).", "levels of the glass in our DFT code, once with HSE06 and twice with dielectric-dependent PBE0, 6 runs (104 atoms): 220 to 393 s each on 16 vCPUs (AMD EPYC).", "melt and quench of the insulator on the channel with PET-MAD, 10 runs (243 atoms): 557 to 1,540 s each on 16 vCPUs (AMD EPYC, Intel Xeon).", "r²SCAN relaxation of the stack in our DFT code, 10 runs (243 atoms): 307 to 1,612 s each on 16 vCPUs (AMD EPYC, Intel Xeon)."]}